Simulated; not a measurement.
{"formula": "Ti3V13", "space_group": "Amm2", "property": "relaxed structure and formation energy", "method": {"name": "r²SCAN", "program": "dft", "known_error": "On magnetic metals in our tests, it missed measured formation enthalpies by 0.08 eV per atom and volumes by 2% on average. Its competing phases and elements may have used any of our builds. Put on one zero, their energies agreed within 0.13 meV per atom in nine of ten, but about one magnetic run in fifty ended in another state."}, "notes": ["A learned potential took the relaxation's first steps, and DFT finished it. No distortion of lower symmetry was looked for, except any that an order of spins or orbitals brings, so the crystal may be unstable against one.", "The hull is built from a list of measured and predicted phases of these elements, in the same method. Most of those were relaxed by a learned potential and then loosely by DFT, which in a few left the potential's cell as it was.", "In our tests the cohesive energies of 22 transition metals missed by 0.4 eV per atom on average, and a compound carries its elements' errors in proportion.", "The states at the Fermi level are averaged over about 0.1 eV.", "A label such as Ti1 counts that element's sites, in the structure's order.", "The formation energy is relative to ω-Ti (lower in r²SCAN than its usual form) and bcc V.", "Our list of phases has no other structure of this formula, so none was compared.", "r²SCAN can give a metal moments that are too large, or that the real one lacks, and can choose the wrong order."], "caution": "Some of these results are doubtful; see the notes after them.", "values": {"formation_energy_eV_per_atom": 0.022, "energy_above_hull_meV_per_atom": 31, "cohesive_energy_eV_per_atom": 4.65, "band_gap_eV": 0.0, "states_at_fermi_level_per_eV_per_atom": 1.18, "unenhanced_sommerfeld_coefficient_mJ_per_K2_per_mol_of_atoms": 2.77, "density_g_per_cm3": 5.75, "volume_Å3_per_atom": 14.54, "magnetic_order": "ferrimagnetic", "kind_of_order_is_decided_in_this_method": true, "net_moment_μB_per_formula_unit": 2.88, "dimensions_of_bonding": 3, "is_polar": true, "nearest_neighbours_Å": {"V–V": 2.57, "Ti–V": 2.66}, "neighbours": {"Ti1": "12 V at 2.66 to 3.16 Å and 2 Ti at 2.77 Å", "Ti2": "11 V at 2.68 to 3.12 Å and 3 Ti (1 at 2.77, 1 at 3.03 and 1 at 3.12 Å)", "V1 and V3": "12 V (6 at 2.58 to 2.64 and 6 at 2.98 to 3.17 Å) and 2 Ti at 2.68 to 2.72 Å", "V2": "10 V at 2.64 to 3.17 Å and 4 Ti (2 at 2.73 and 2 at 3.08 Å)", "V4": "13 V (7 at 2.57 to 2.64 and 6 at 3.01 to 3.14 Å) and 1 Ti at 2.66 Å", "V5": "10 V at 2.63 to 3.17 Å and 4 Ti (2 at 2.71, 1 at 2.99 and 1 at 3.16 Å)", "V6": "12 V at 2.57 to 3.17 Å and 2 Ti at 2.71 Å", "V7": "11 V (7 at 2.62 to 2.69 and 4 at 3.03 to 3.12 Å) and 3 Ti (1 at 2.69, 1 at 3.03 and 1 at 3.12 Å)"}, "lowest_mixture_of_other_formulas": [{"formula": "TiV2", "space_group": "I4/mmm", "share_of_atoms": 0.562, "formation_energy_eV_per_atom": -0.016, "structure_is_from": "Alexandria"}, {"formula": "V", "share_of_atoms": 0.438}], "energy_above_that_mixture_meV_per_atom": 31}, "structure": {"cell": {"a": 6.151, "b": 8.651, "c": 8.743}, "sites": [["Ti", "2a", 0, 0, 0], ["Ti", "4c", 0.2533, 0, 0.2626], ["V", "2a", 0, 0, 0.5176], ["V", "2b", 0.5, 0, 0.0032], ["V", "2b", 0.5, 0, 0.5155], ["V", "4c", 0.2555, 0, 0.7548], ["V", "4d", 0, 0.2437, 0.7582], ["V", "4e", 0.5, 0.241, 0.7597], ["V", "8f", 0.2533, 0.2469, 0.5091]], "relaxed_in": "r²SCAN", "before_relaxation": {"source": "a calculated one from the Alexandria database", "space_group": "Amm2", "cell": {"a": 6.078, "b": 8.627, "c": 8.622}, "sites": [["Ti", "2a", 0, 0, 0], ["Ti", "4c", 0.2538, 0, 0.264], ["V", "2a", 0, 0, 0.5187], ["V", "2b", 0.5, 0, 0.0009], ["V", "2b", 0.5, 0, 0.5195], ["V", "4c", 0.2544, 0, 0.7552], ["V", "4d", 0, 0.2406, 0.7612], ["V", "4e", 0.5, 0.2412, 0.7602], ["V", "8f", 0.2538, 0.2456, 0.5096]]}}, "notes_on_the_results": {"notes": ["The relaxed crystal is itself among the listed phases, one from Alexandria.", "In its magnetic order, a distortion strains the crystal by up to 0.4% and shifts atoms by up to 0.03 Å, which is averaged out in the structure that is given."]}, "run_times": {"relaxation_and_ground_state": ["The learned potential PET-OMat, first guess at the structure, which DFT may not use (16 atoms): 9 s on 4 vCPUs (AMD EPYC).", "r²SCAN single point (16 atoms, 48 k-points, spin-polarised): 4.2 min on 4 vCPUs (Intel Xeon).", "r²SCAN single point, 2 runs (16 atoms, 200 k-points, spin-polarised, light settings): 1.9 to 5.9 min each on 16 vCPUs.", "r²SCAN relaxation, 3 runs (16 atoms, 180 k-points, spin-polarised): from 73 s (7 steps) to 6.3 min (12 steps) on 16 vCPUs (AMD EPYC), summing to 9.4 min.", "r²SCAN single point (16 atoms, 200 k-points, light settings): 44 s on 4 vCPUs (Intel Xeon).", "r²SCAN single point, 78 runs (spin-polarised): from 21 s (16 atoms, 200 k-points, light settings) to 7.0 min (32 atoms, 120 k-points, light settings) on 16 vCPUs, summing to 76 min.", "r²SCAN single point with band energies (16 atoms, 384 k-points, bands at 277 k-points, spin-polarised): 95 s on 16 vCPUs (AMD EPYC).", "Together these used 26 vCPU-hours."]}}